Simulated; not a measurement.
{"step": "H2* → 2 H*", "covered_by": "(Cp)*, 4 in the cell, or 2.4 a nm²", "abbreviations": {"Cp": "cyclopentadienyl, C5H5"}, "face": "Mo(321)", "about": "Part of a network of reactions for the thermal atomic layer deposition of Mo on itself. The slab was cut from the crystal at rev-vdW-DF2's lattice (a = 3.149 Å), and is 8.2 Å thick, with its lowest 45% of atoms held. It has narrow (110) terraces, between close-packed steps. In rev-vdW-DF2's tests of this slab with Cl, CO and an adatom, a finer k-mesh than the energies' moved an energy of adsorption by up to 0.02 eV (0.9%), a wider cell (where the site was the same) by 0.010 eV (0.5%), and more held layers by 0.007 eV (0.4%), where the percentages are of those energies' mean size.", "method": "Plane-wave PAW DFT in our DFT code. rev-vdW-DF2 made the structures and vibrations, from starts that learned potentials proposed, and r²SCAN+rVV10, optB88-vdW and RPBE are single points on those structures. optB88-vdW is close kin to rev-vdW-DF2, so their agreement shows little. RPBE has no dispersion, so it binds large fragments too weakly, to the slab and to each other. A star marks what is adsorbed. Energies are electronic, with no zero-point energy unless they say so. PET-MAD ran with D3 dispersion. The slab is Mo99, with its lowest 45 atoms held, in a cell of 1.67 nm² by 25 Å, with a dipole correction. Its k-mesh is 2×2 shifted for structures and 2×2 shifted for energies, which are extrapolated from a Gaussian smearing of 0.2 eV. Each energy had a search for lower electronic states. rev-vdW-DF2's also tested for a magnet, and the other methods have spin only where it found one. In a bond or a structure the slab's atoms are marked (s) and the layer's (l), and z is from the slab's highest atom under the layer alone. Atoms count as bonded within 1.22 times the sum of their covalent radii plus 0.1 Å, and hollows of different stacking aren't told apart. Wavenumbers are with the slab held still, so by the reduced mass the stretch of a bond to one of its atoms is too low, by up to about half where that atom is much the lighter. The layer is held still too, so the stretch of a heavy atom's bond to one of its light atoms can be several times too low. The layer's copies are spectators, and whatever the equation names is added to them. Every structure has that same count, which stay whole on the slab but are arranged anew, and its energy is taken against the layer alone, as its own search arranged it, which needn't be the lowest way. What is added can squeeze the spectators into the rest of a small cell, which can cost more than on a wide face at this coverage. Only a metal atom that is added, bare or in a complex, may bond to spectators, and not if one of its ligands is their like. Any other bond to one counts as another species, and so as another step. Whether such a layer would form, or last at a process's temperature, isn't tested here. Each reactant and product is at its lowest found, in a cell of its own with the whole layer. But H2* was sought by landing the free molecule, so a lower form may lie behind a barrier. A path may pass through such a form, and the values still count from the given one.", "the_layer_alone_in_rev-vdW-DF2": {"copies_by_their_bonds": {"C to 1 Mo; C to 2 Mo (×4)": 2, "C to 1 Mo (×4); C to 2 Mo": 2}}, "search": "The learned potential PET-MAD began 18 scans and 40 guesses with the bonds half made, tried tops in 112 further arrangements of the spectators, and refined the lowest. DFT tried 2 of its lowest paths, and a lower one may exist. Moves between sites, of the spectators too, are taken to be faster than the step.", "known_errors": ["Against 15 barriers of small molecules on Ru, Rh, Ir and NiAl, derived from measurements (three are those of functionals that match molecular beams, one of them RPBE), the mean absolute error was 0.41 eV (46% of the mean size) in rev-vdW-DF2, 0.50 (55%) in r²SCAN+rVV10, 0.35 (39%) in optB88-vdW and 0.16 (18%) in RPBE. On average rev-vdW-DF2 put the 7 from the gas 0.56 eV (77%) too low, the 5 splittings on the surface 0.29 eV (31%) too low and the 3 recombinations 0.28 eV (22%) too high. In rev-vdW-DF2, 29 differences between them of over 0.2 eV (0.87 on average) were 58% off, and 86% had the right sign. So rev-vdW-DF2 missed our pass mark (0.2 eV and 25%, with differences under 50% off and 85% right in sign). RPBE met it. Trends between faces are barely tested. No measured case had a halogen, a precursor or a large ligand, or was on Mo or a silicide.", "That check is of clean faces. Among spectators only two values were checked, water's binding among O on Ru and CO's barrier to burning among O on Rh (with 0.44 of a layer, against the measured 0.5), and the mean absolute error was 0.18 eV (20% of the mean size) in rev-vdW-DF2, 0.33 (37%) in r²SCAN+rVV10, 0.18 (21%) in optB88-vdW and 0.27 (30%) in RPBE. These are too few for a pass.", "A lower arrangement may exist. A fragment that is no step's reactant has seldom had such a start.", "Of 161 random states and tops on covered faces, a search twice as long from another seed found one lower by over 0.1 eV for 29 (18%), by 1.12 eV at most, and only a higher one for 25. It found one for 1 of the 2 that had none.", "In 14 random cases with no spin in the narrower cells, VASP's r²SCAN+rVV10 gave the saddles' heights over their two ends within 0.008 eV of this program's on average (1.0% of their mean size), and 0.04 eV at worst."], "outcome": "The top is a saddle that was converged on DFT's forces, with a negative curvature along its mode. DFT relaxations from its two sides gave the structures before and after it. Those could stop at 0.05 eV/Å, so either may be a shelf and no true minimum.", "top_above_the_reactants_eV": {"covered": {"rev-vdW-DF2": 0.05, "r²SCAN+rVV10": 0.12, "optB88-vdW": 0.14, "RPBE": 0.16, "range": "0.11 eV, 94% of their mean size (0.09 eV without RPBE)"}, "clean": {"rev-vdW-DF2": 0.04, "r²SCAN+rVV10": 0.01, "optB88-vdW": 0.05, "RPBE": 0.03}}, "top_above_the_free_molecule_eV": {"covered": {"rev-vdW-DF2": -0.34, "r²SCAN+rVV10": -0.45, "optB88-vdW": -0.28, "RPBE": -0.05, "range": "0.40 eV, 143% of their mean size (0.17 eV without RPBE)", "signs": "agree"}, "clean": {"rev-vdW-DF2": -0.4, "r²SCAN+rVV10": -0.56, "optB88-vdW": -0.35, "RPBE": -0.24}}, "top_above_the_products_eV": {"covered": {"rev-vdW-DF2": 1.06, "r²SCAN+rVV10": 1.15, "optB88-vdW": 1.04, "RPBE": 1.02, "range": "0.13 eV, 12% of their mean size (0.11 eV without RPBE)"}, "clean": {"rev-vdW-DF2": 1.13, "r²SCAN+rVV10": 1.23, "optB88-vdW": 1.15, "RPBE": 1.13}}, "reaction_energy_eV": {"covered": {"rev-vdW-DF2": -1.01, "r²SCAN+rVV10": -1.04, "optB88-vdW": -0.91, "RPBE": -0.86, "range": "0.18 eV, 19% of their mean size (0.13 eV without RPBE)", "signs": "agree"}, "clean": {"rev-vdW-DF2": -1.09, "r²SCAN+rVV10": -1.22, "optB88-vdW": -1.1, "RPBE": -1.1}}, "rise_of_the_top_from_the_clean_face_eV": {"rev-vdW-DF2": 0.06, "r²SCAN+rVV10": 0.11, "optB88-vdW": 0.08, "RPBE": 0.2, "range": "0.14 eV, 124% of their mean size (0.05 eV without RPBE)", "signs": "agree"}, "entrance": "PET-MAD pressed the molecule through the layer onto the slab and lifted it off in several ways, and DFT relaxed only the highest point of the lowest one or two, with the height of its centre held and springs that keep its bonds from stretching far, which can raise it. A point whose layer then moved by over 0.8 Å is passed over, so the easiest way in may be lower. It lay 5.5 Å from the slab, and at -0.05 eV against the free molecule in rev-vdW-DF2. So no clear barrier over the gas was seen, but the potential may hide one further in. The layer moved by up to 0.4 Å in that relaxation, so a point further in may lie higher.", "rates": {"about": "By transition-state theory, at kT/h over the highest in free energy of the top and the two sides, with no tunnelling, diffusion or count of equivalent paths. Where two fragments meet, a constant is per site, and is to be multiplied by both coverages. The adsorbate's atoms vibrate harmonically on a rigid slab, with imaginary modes and those under 50 cm⁻¹ raised to that, which understates the entropy of what is loosely bound. They leave out the layer's own vibrations and the entropy of its arrangements.", "°C": [200, 300, 400], "forward": {"rev-vdW-DF2_zero_point_change_to_the_top_eV": -0.06, "rev-vdW-DF2_prefactor_over_the_top_at_300_°C_per_s": "5.9e+12", "log10_rate_constant_per_s": {"rev-vdW-DF2": [12.8, 12.9, 12.9], "r²SCAN+rVV10": [12.1, 12.3, 12.4], "optB88-vdW": [11.9, 12.1, 12.2], "RPBE": [11.7, 11.9, 12.1], "range": [1.1, 1.0, 0.8], "range_without_RPBE": [0.9, 0.8, 0.7]}}, "backward": {"rev-vdW-DF2_zero_point_change_to_the_top_eV": -0.08, "rev-vdW-DF2_prefactor_over_the_top_at_300_°C_per_s": "2.4e+13", "log10_rate_constant_per_s": {"rev-vdW-DF2": [2.8, 4.8, 6.1], "r²SCAN+rVV10": [1.8, 3.9, 5.4], "optB88-vdW": [3.0, 4.9, 6.2], "RPBE": [3.2, 5.1, 6.4], "range": [1.4, 1.2, 1.0], "range_without_RPBE": [1.2, 1.0, 0.8]}}, "from_the_gas": {"about": "Of an ideal gas that is trapped at every collision, and then either leaves or takes this step, on 15 sites a nm². It assumes a free way to where the path begins, which may be a ready hole in the layer, so the real chance may be orders of magnitude lower.", "collisions_per_site_and_s_at_10_Pa": [57000.0, 52000.0, 48000.0], "log10_chance_per_collision_if_the_way_in_is_free": {"rev-vdW-DF2": [0.0, 0.0, 0.0], "r²SCAN+rVV10": [0.0, 0.0, 0.0], "optB88-vdW": [0.0, -0.1, -0.1], "RPBE": [-1.1, -1.2, -1.2], "range": [1.1, 1.2, 1.2], "range_without_RPBE": [0.0, 0.1, 0.1]}}}, "in_rev-vdW-DF2": {"apart": {"H2*": "H to 1 Mo (×2)", "H*": "H to 3 Mo"}, "along_the_path": {"before": {"eV_against_the_top_on_the_structures_mesh": 0.0, "parting_H1–H2_Å": 0.91, "bonded": "H to 1 Mo (×2)"}, "top": {"eV_against_the_top_on_the_structures_mesh": 0.0, "parting_H1–H2_Å": 1.0, "bonded": "H to 1 Mo (×2)"}, "after": {"eV_against_the_top_on_the_structures_mesh": -0.95, "parting_H1–H2_Å": 2.86, "bonded": "H to 2 Mo; H to 3 Mo"}}, "at_the_top": {"bonds_to_the_slab_Å": {"H1–Mo(s)": [1.84], "H2–Mo(s)": [1.86]}, "bader_charge_e": -0.32, "bader_charges_e": {"H1": -0.19, "H2": -0.13}, "work_function_eV": {"the_layer_alone": 3.46, "with_it": 3.46}, "wavenumbers_cm-1": "388i 313 478 571 1603 1622", "to_the_nearest_spectators_Å": ["H1–H(l) 2.48", "H2–H(l) 2.55", "H1–H(l) 2.92"], "structure_Å": "H1 0.00 0.00 0.74; H2 0.84 -0.34 0.31; Mo(s) -0.08 0.62 -0.99; H(l) 1.49 1.68 1.80; H(l) 0.70 -2.25 1.99; H(l) -2.53 -0.16 2.19"}}, "notes": ["Some of the clean face's values are from a cell of another width."], "doubts": ["Some of these results are doubtful; see the notes after them."], "notes_on_the_results": {"doubts": ["On PET-MAD 8 of 40 starts of H2* on the clean face broke up, so it may split as it lands. Its state is only the lowest that stayed whole."]}, "run_times": ["a search for a fragment's layers with the learned potential PET-MAD (189 atoms): 6,942 s on 16 vCPUs (AMD EPYC).", "anneals by molecular dynamics, and relaxations with a learned potential, and not DFT (139 atoms): 116 s on one shared H100.", "relaxations with a learned potential, and not DFT (139 atoms): 2 s on one shared H100.", "rev-vdW-DF2 relaxation of a slab in our DFT code, 4 runs (139 atoms): 289 to 945 s each on 16 vCPUs (AMD EPYC).", "rev-vdW-DF2 single point on a slab in our DFT code, with a search for lower electronic states, 4 runs (139 to 141 atoms): 64 to 774 s each on 16 vCPUs (AMD EPYC, Intel Xeon).", "a search for a fragment's poses with the learned potential PET-MAD (101 atoms): 301 s on 16 vCPUs (Intel Xeon).", "a search for a step's saddles with the learned potential PET-MAD, 2 runs (101 to 141 atoms): 627 to 2,864 s each on 16 vCPUs (Intel Xeon).", "a search for a fragment's poses among spectators with the learned potential PET-MAD (141 atoms): 852 s on 16 vCPUs (Intel Xeon).", "rev-vdW-DF2 search for a saddle and its ends in our DFT code, with the learned potential PET-MAD choosing the steps (141 atoms): 2,086 s on 16 vCPUs (Intel Xeon).", "r²SCAN+rVV10 single point on a slab in our DFT code, with a search for lower electronic states, 2 runs (139 to 141 atoms): 302 to 346 s each on 16 vCPUs (AMD EPYC).", "optB88-vdW single point on a slab in our DFT code, with a search for lower electronic states, 2 runs (139 to 141 atoms): 95 to 167 s each on 16 vCPUs (Intel Xeon).", "RPBE single point on a slab in our DFT code, with a search for lower electronic states, 2 runs (139 to 141 atoms): 71 to 130 s each on 16 vCPUs (AMD EPYC, Intel Xeon).", "rev-vdW-DF2 force constants of an adsorbate by finite differences in our DFT code (141 atoms): 1,255 s on 16 vCPUs (Intel Xeon)."]}